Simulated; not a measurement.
{"material": "amorphous Si₅₀Ti₂₅La₁₆Sr₉ oxide", "nominal_atomic_percent": {"La": 5.65, "O": 64.66, "Si": 17.67, "Sr": 3.18, "Ti": 8.83}, "how_its_cells_were_made": "The learned potential PET-MAD-S 1.6 cooled 6 melts of about 102 atoms (starting temperature 3800 to 4200 K) at 84 to 93 K/ps, with its pressure corrected to DFT's, to 45% of their starting temperature, and then to 300 K in a few ps. VASP, in r²SCAN+rVV10 without spin, then relaxed each glass's atoms and volume at 0 K. Springs kept the hot anions from pairing. So fast a quench leaves more disorder than a real glass has, and the composition may really crystallise or unmix.", "cell": "Number 5 of 6. One cell's values scatter about the glass's.", "atoms_in_the_cell": {"La": 6, "O": 66, "Si": 18, "Sr": 3, "Ti": 9}, "structure": {"method": "A learned potential's quench, last relaxed in r²SCAN+rVV10 by our DFT code.", "cubic_cell_side_angstrom": 11.104, "positions_angstrom": {"La": [[5.41, 5.72, 9.71], [0.7, 4.46, 7.7], [1.95, 5.68, 4.08], [4.52, 9.22, 0.66], [10.03, 4.15, 0.04], [4.3, 9.63, 4.62]], "O": [[11.09, 6.5, 2.77], [7.09, 9.65, 0.94], [8.13, 2.66, 0.9], [3.39, 10.55, 6.79], [5.69, 8.99, 6.79], [5.54, 7.31, 4.88], [8.92, 8.23, 2.29], [4.91, 6.57, 7.39], [3.69, 4.73, 11.1], [8.76, 5.52, 1.47], [9.97, 2.72, 3.17], [7.36, 6.68, 6.47], [8.66, 1.42, 7.5], [4.63, 3.88, 8.42], [4.0, 7.45, 10.45], [9.65, 8.07, 8.04], [0.83, 0.32, 2.23], [2.35, 2.85, 7.74], [9.75, 5.71, 6.99], [1.78, 0.58, 10.91], [1.0, 6.52, 6.33], [3.02, 5.0, 6.47], [8.61, 8.5, 10.24], [5.58, 3.13, 3.17], [3.21, 8.39, 8.26], [0.51, 9.08, 6.69], [9.71, 3.45, 8.89], [7.66, 4.07, 7.33], [1.77, 6.69, 0.01], [5.67, 0.63, 4.7], [6.23, 4.39, 1.04], [5.1, 8.3, 2.67], [3.04, 7.73, 5.41], [0.51, 4.13, 4.9], [6.61, 6.79, 0.32], [3.13, 3.51, 3.62], [3.32, 0.84, 3.5], [10.22, 6.42, 10.16], [9.73, 7.62, 4.88], [5.89, 1.17, 11.08], [7.28, 1.33, 2.74], [3.62, 10.61, 9.67], [9.16, 5.0, 4.21], [10.79, 0.51, 6.31], [8.42, 0.61, 5.01], [1.67, 10.45, 4.62], [10.54, 1.78, 0.64], [2.83, 9.71, 2.36], [2.1, 6.32, 8.7], [1.18, 4.15, 10.37], [4.38, 2.77, 5.97], [5.96, 9.14, 9.71], [7.25, 2.44, 9.32], [1.73, 8.95, 10.23], [2.02, 4.7, 1.76], [7.19, 9.95, 3.55], [9.19, 10.85, 2.09], [7.94, 6.17, 8.89], [4.32, 2.53, 1.21], [6.89, 6.26, 2.93], [7.82, 10.95, 9.85], [10.76, 10.36, 10.99], [5.64, 0.46, 8.45], [9.62, 2.87, 5.73], [4.3, 5.81, 2.97], [1.24, 10.97, 8.43]], "Si": [[7.34, 9.48, 10.43], [0.37, 0.45, 0.66], [10.13, 3.74, 4.45], [2.53, 7.54, 9.73], [7.16, 5.75, 1.39], [2.0, 10.5, 9.75], [2.11, 5.11, 0.18], [9.43, 1.31, 6.05], [8.19, 5.6, 7.32], [8.14, 9.62, 2.24], [6.61, 0.98, 9.65], [2.1, 10.94, 3.11], [5.45, 6.88, 3.33], [3.67, 3.63, 7.15], [8.36, 2.88, 8.22], [9.14, 7.23, 9.34], [5.91, 7.39, 6.45], [7.11, 0.4, 4.08]], "Sr": [[3.48, 2.29, 9.99], [11.02, 8.1, 0.8], [9.96, 10.46, 8.65]], "Ti": [[6.25, 2.5, 1.47], [9.43, 6.6, 3.31], [10.57, 7.46, 6.43], [9.12, 1.62, 1.99], [4.34, 2.26, 4.24], [4.58, 10.02, 8.07], [1.33, 10.58, 6.46], [3.94, 4.12, 2.03], [2.97, 6.93, 7.0]]}}, "density": {"method": "The volume that VASP's r²SCAN+rVV10 gave after the learned potential's quench.", "known_error": "It was 4% from the measured density (root mean square) in 45 oxide glasses and dense films.", "g_per_cm3": 3.75}, "thermal_conductivity": {"method": "Calculated by the harmonic theory of Allen and Feldman, in r²SCAN+rVV10 without spin, by our plane-wave PAW DFT code. That relaxed the cell's atoms again at its volume, to 0.003 eV/Å, and found its force constants by perturbation theory, at 500 eV and Γ. They were interpolated to 4×4×4 wavevectors, with the long-ranged forces of the Born charges. A mode's diffusivity sums its couplings to the others by the heat flux, and we gave that sum's delta function a Gaussian's standard deviation of 1.3 meV, which is four spacings of the lower half of the modes. The modes have Bose–Einstein statistics, and the structure is frozen at every temperature. Anharmonicity, the long free paths of sound waves, any electrons' heat and a film's interfaces are left out.", "known_error": "It usually reads low, and it failed its check on films. For about 55 bulk oxide glasses at room temperature, it gave a median 0.8 of the measured value, and 0.65 to 1.1 for eight in ten. About a quarter of those were measured as diffusivities, which we multiplied by our own heat capacities. For 19 oxide and nitride films the median was 0.8 too, but that range was 0.5 to 1.6, and it predicted the changes between one laboratory's films no better than assuming none. In–Zn and In–Ga–Zn oxides read 0.45 to 0.75, and no oxide of Hf or Zr could be checked. Other temperatures are nearly unchecked, and the cold values can be much lower still, as Si₃N₄'s was at 100 K.", "at_300_k_w_per_m_k": 0.813, "along_x_y_and_z_at_300_k_w_per_m_k": [0.736, 0.835, 0.867], "by_temperature_w_per_m_k": {"100 K": 0.412, "150 K": 0.569, "200 K": 0.678, "250 K": 0.756, "300 K": 0.813, "400 K": 0.888, "500 K": 0.934, "600 K": 0.963}}, "dielectric_response": {"method": "Perturbation theory in r²SCAN+rVV10 by our DFT code, on a shifted 2×2×2 mesh, with the ions' part from the harmonic modes at Γ. One soft mode can dominate that part in a cell.", "known_error": "These weren't themselves checked against measurements. In 356 oxide cells both constants were a median 2% above those of a method in VASP, whose static constant erred by about 25% against measured oxides. That one was 1.6 to 1.8 times too high for five of nine films with much La or Zr, and only 0.4 to 0.6 of the four highest measured constants, those of Nb₂O₅, SrTa₂O₆, LaLuO₃ and a bismuth borate.", "electronic_dielectric_constant": 3.3, "static_dielectric_constant": 12.7, "mean_born_charges_e": {"La": 4.06, "O": -2.04, "Si": 3.48, "Sr": 2.56, "Ti": 4.4}}, "run_times": ["r²SCAN+rVV10 relaxation, perturbation theory with a field and Allen–Feldman sums in our DFT code (102 atoms): 589 s on 16 vCPUs (AMD EPYC)."]}